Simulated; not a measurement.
{"formula": "C14H10Cl4Fe2N8", "space_group": "P2_1/c", "property": "band gap", "method": {"name": "HSE06, without phonons or spin–orbit coupling", "program": "dft", "known_error": "In our tests on 44 magnetic insulators of 3d metals, HSE06 missed the measured gap, mostly an edge of absorption, by 0.7 eV on average, and was usually too wide."}, "notes": ["HSE06's band edges were sought on its k-mesh, at points where the ground state's bands lie at or near their edges, and where its own levels pointed to a narrower gap. So a place that symmetry doesn't fix is usually taken from those bands, and is only rough.", "Excitations within a partly filled d shell can absorb light far below this gap.", "Coordinates of k are in the reciprocal axes of the conventional cell.", "The remaining notes are on the crystal's structure and ground state.", "r²SCAN+rVV10 can choose the wrong magnetic order, or give one to a crystal that really has none."], "caution": "The crystal's structure or ground state is in some doubt; see the notes after the results.", "values": {"band_gap_eV": 2.94, "gap_type": "indirect, but nearly direct", "valence_top_at": "zone-boundary point k = (0.5, 0.5, 0)", "conduction_bottom_at": "near k = (0, 0, 0.33)", "least_direct_gap_eV": 2.96, "least_direct_gap_at": "zone-boundary point k = (0.5, 0.5, 0)"}, "structure": {"cell": {"a": 14.343, "b": 9.038, "c": 6.548, "beta": 92.65}, "sites": [["Fe", "4e", 0.231, 0.1603, 0.1915], ["C", "4e", 0.0357, 0.5469, 0.546], ["C", "4e", 0.1592, 0.6456, 0.6713], ["C", "4e", 0.2558, 0.6636, 0.7414], ["C", "4e", 0.2964, 0.6977, 0.2728], ["C", "4e", 0.3909, 0.691, 0.3241], ["C", "4e", 0.3957, 0.5449, 0.8132], ["C", "4e", 0.4418, 0.6782, 0.8429], ["N", "4e", 0.0206, 0.6896, 0.5881], ["N", "4e", 0.0977, 0.7451, 0.165], ["N", "4e", 0.1248, 0.5134, 0.5997], ["N", "4e", 0.3041, 0.5367, 0.7636], ["H", "4e", 0.0393, 0.2507, 0.9444], ["H", "4e", 0.2544, 0.5985, 0.2523], ["H", "4e", 0.424, 0.5843, 0.3487], ["H", "4e", 0.4315, 0.0605, 0.328], ["H", "4e", 0.4838, 0.1801, 0.6207], ["Cl", "4e", 0.1487, 0.1327, 0.5458], ["Cl", "4e", 0.3352, 0.1838, 0.8962]], "relaxed_in": "r²SCAN+rVV10", "starting_structure": "a measured one from the Crystallography Open Database"}, "ground_state": {"method": "r²SCAN+rVV10", "program": "dft", "energy_above_hull_meV_per_atom": 189, "band_gap_eV": 0.96, "magnetic_order": "antiferromagnetic", "kind_of_order_is_decided_in_this_method": false}, "notes_on_the_results": {"notes": ["The remaining notes are on the crystal's structure and ground state.", "Its volume ends 5% smaller than in the measured structure from which it began. The calculation leaves out thermal and zero-point expansion.", "The magnetic order is undecided, since the lowest states are too close to rank with confidence."]}, "run_times": {"this_property": ["HSE06 single point with band energies (76 atoms, 12 k-points, bands at 7 k-points, spin-polarised): 3.4 min on 32 vCPUs (AMD EPYC)."]}}